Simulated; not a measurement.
{"material": "amorphous Si₄O₅N₂", "defect": "As in place of Si", "method": "These results are calculated by density functional theory, in the hybrid HSE06 unless a key names another functional. The film is modelled by 6 periodic cells, with no surface, which were chosen from 32 for a low energy, a wide gap and few dangling bonds. First learned NEP potentials quenched them from the melt at about 4 K/ps and a chosen density, with springs against gas molecules, and the learned PET-MAD-S 1.6 annealed those. r²SCAN then aged each by keeping whichever of over 100 local disturbances lowered it, and r²SCAN+rVV10 relaxed it to zero stress. Plain r²SCAN then relaxed its atoms once more. Each site is a random Si atom of a cell. The film only relaxes about the defect, and isn't melted or annealed with it, so an impurity that was there during growth may be bonded otherwise. Our plane-wave PAW DFT code relaxed each charge at fixed volume and spin, first in r²SCAN (500 eV) from distorted starts and from the neighbouring charges' structures, and then in HSE06 (450 eV) from the best of those, at the k-point (¼, ¼, ¼), with Γ too for the band edges. Spin–orbit coupling and zero-point motion are left out. Charged cells have Kumagai and Oba's correction, and vertical levels that of Gake et al., both in our own code, with the film's dielectric constants from perturbation theory in r²SCAN, at Γ in one to three of its cells.", "known_error": "In our tests, mostly on vacancies, H and main-group guests in oxides and nitrides, a site's thermodynamic level in HSE06 moved by 0.05 eV in VASP at the same structures (root mean square), by 0.2 in a cell four times as large, and by 0.2 with 60% more starts, which moved a mean of six sites by 0.1. Most hardly moved, and a few by 1 eV or more. Those starts moved HSE06's vertical levels by 0.4 eV, and formation energies in both HSE06 and r²SCAN by 0.2, apart from two sites in Si₃N₄. Where we compared them, HSE06's gaps of such cells lay from about 1.5 eV under measured ones (SiO₂ and AlN) to about 1 over (Nb₂O₅), so whether a level near an edge is in a real film's gap isn't settled.", "check_against_measurements": "We found no measured level of an identified defect in an amorphous nitride. In HSE06, eleven vertical levels in amorphous oxides were 0.9 eV from measured absorption, photoemission and detrapping energies (root mean square), which misses our bar of 0.6, though an absorption also has the attraction that these leave out. The error in a change was 1.2 eV, against 2.1 for predicting none. HSE06's thermodynamic levels in two silicate glasses failed against redox potentials in melts: under 80% of pairs were in order, and changes were worse than predicting none. A melt compensates each charge and these cells don't, and the errors follow the defect's charge, by about 1 eV for each unit.", "warnings": ["Some of these results are doubtful; see the notes after them."], "definitions": "A level is the Fermi level at which two relaxed charges are equal in energy, whatever barrier lies between them. A vertical level keeps the atoms of its first charge, and has no attraction between electron and hole. Each method's edges are its own highest filled and lowest empty levels of the same cell with nothing added. They can be tail states, and they and the film's own traps can lie on the miscoordinated atoms that a fast quench leaves. U is the level at which a charge gains an electron less that at which it loses one. It is given only at sites where every carrier is on or beside the defect, and the spin on the As changes in both steps with no bond between anions made or broken, so its mean needn't be the difference of the mean levels. A carrier counts as spread if under about half of it lies in a sphere of 15 atoms' volume. So small a cell can't hold a shallow, hydrogen-like state. A state with no unpaired electron is spin-restricted. Each method has its own state of each charge, which is the lowest that it found, except that one with a spread carrier has to be 0.7 eV lower to count, and one with a carrier trapped elsewhere 0.5 eV. Charges that weren't tried can be lower, as the film itself can trap further carriers. A bond is any contact within 0.45 Å of the covalent radii's sum that no third atom bridges at over 80°. Formation energies have the Fermi level at the method's own valence edge, and exchange atoms with black As and Si. They leave out what the glass itself gained, where undoing the defect shows a gain. If the As held all the change, its formal valence would be the charge plus 4.", "charges_tried": ["+1", "0", "−1"], "sites": 6, "levels": [{"charges": "+1/0", "above_valence_edge_in_hse06_ev": {"mean": 2.43, "standard_deviation": 0.52, "sites": 6}, "below_conduction_edge_in_hse06_ev": {"mean": 3.02, "standard_deviation": 0.3, "sites": 6}, "above_valence_edge_by_site_in_hse06_ev": [3.27, 2.68, 2.02, 2.36, 1.8, 2.44], "above_valence_edge_in_r2scan_ev": {"mean": 1.6, "standard_deviation": 0.53, "sites": 6}}, {"charges": "0/−1", "above_valence_edge_in_hse06_ev": {"mean": 1.75, "standard_deviation": 0.53, "sites": 6}, "below_conduction_edge_in_hse06_ev": {"mean": 3.7, "standard_deviation": 0.4, "sites": 6}, "above_valence_edge_by_site_in_hse06_ev": [2.73, 1.42, 1.81, 1.36, 1.37, 1.83], "above_valence_edge_in_r2scan_ev": {"mean": 1.14, "standard_deviation": 0.54, "sites": 6}}, {"charges": "+1/−1", "above_valence_edge_in_hse06_ev": {"mean": 2.09, "standard_deviation": 0.49, "sites": 6}, "below_conduction_edge_in_hse06_ev": {"mean": 3.36, "standard_deviation": 0.3, "sites": 6}, "above_valence_edge_by_site_in_hse06_ev": [3.0, 2.05, 1.92, 1.86, 1.58, 2.13], "above_valence_edge_in_r2scan_ev": {"mean": 1.37, "standard_deviation": 0.5, "sites": 6}}], "vertical_levels": [{"from_charge": "+1", "to_charge": "0", "above_valence_edge_in_hse06_ev": {"mean": 4.78, "standard_deviation": 0.41, "sites": 6}, "below_conduction_edge_in_hse06_ev": {"mean": 0.67, "standard_deviation": 0.25, "sites": 6}, "above_valence_edge_by_site_in_hse06_ev": [5.33, 5.08, 4.25, 4.64, 4.44, 4.92]}, {"from_charge": "0", "to_charge": "+1", "above_valence_edge_in_hse06_ev": {"mean": -0.01, "standard_deviation": 0.65, "sites": 6}, "below_conduction_edge_in_hse06_ev": {"mean": 5.47, "standard_deviation": 0.35, "sites": 6}, "above_valence_edge_by_site_in_hse06_ev": [1.16, -0.23, -0.51, -0.1, -0.63, 0.24], "notes_on_hse06": ["At 4 of the 6 sites it lies within the valence band."]}, {"from_charge": "0", "to_charge": "−1", "above_valence_edge_in_hse06_ev": {"mean": 3.86, "standard_deviation": 0.45, "sites": 6}, "below_conduction_edge_in_hse06_ev": {"mean": 1.6, "standard_deviation": 0.2, "sites": 6}, "above_valence_edge_by_site_in_hse06_ev": [4.64, 3.89, 3.36, 3.95, 3.5, 3.82]}, {"from_charge": "−1", "to_charge": "0", "above_valence_edge_in_hse06_ev": {"mean": 0.81, "standard_deviation": 0.41, "sites": 3}, "below_conduction_edge_in_hse06_ev": {"mean": 4.94, "standard_deviation": 0.23, "sites": 3}, "above_valence_edge_by_site_in_hse06_ev": [1.26, null, null, 0.45, null, 0.72], "notes_on_hse06": ["At 3 of the 6 sites there is no value, as a carrier lay away from the defect, the orbital nearest the gap wasn't the defect's, the changed state wasn't found on it, or a calculation failed. The mean leaves such sites out."]}], "u_by_charge_in_hse06_ev": {"0": {"mean": -0.68, "standard_deviation": 0.39, "sites": 6}}, "states_in_hse06": [{"charge": "+1", "sites_where_it_is_the_lowest_of_the_charges_tried_somewhere_in_the_gap": 6, "sites_by_unpaired_electrons": {"0": 6}, "bonds_of_the_added_As": {"O": {"mean_number": 2.5, "mean_length_angstrom": 1.68}, "N": {"mean_number": 1.5, "mean_length_angstrom": 1.76}}, "formation_energy_in_r2scan_ev": {"mean": 4.63, "standard_deviation": 0.84, "sites": 6}}, {"charge": "0", "sites_by_where_its_carriers_lie": {"on or beside the defect": 6}, "sites_where_it_is_the_lowest_of_the_charges_tried_somewhere_in_the_gap": 0, "sites_by_unpaired_electrons": {"1": 6}, "sites_by_element_with_most_spin": {"N": 3, "As": 3}, "spin_on_the_added_As_where_the_state_has_unpaired_electrons": {"mean": 0.33, "standard_deviation": 0.07, "sites": 6}, "bonds_of_the_added_As": {"O": {"mean_number": 2.5, "mean_length_angstrom": 1.79}, "N": {"mean_number": 1.5, "mean_length_angstrom": 1.95}}, "formation_energy_in_r2scan_ev": {"mean": 6.22, "standard_deviation": 0.5, "sites": 6}}, {"charge": "−1", "sites_by_where_its_carriers_lie": {"on or beside the defect": 6}, "sites_where_it_is_the_lowest_of_the_charges_tried_somewhere_in_the_gap": 6, "sites_by_unpaired_electrons": {"0": 6}, "bonds_of_the_added_As": {"O": {"mean_number": 1.8, "mean_length_angstrom": 1.77}, "N": {"mean_number": 1.2, "mean_length_angstrom": 1.89}}, "formation_energy_in_r2scan_ev": {"mean": 7.36, "standard_deviation": 0.47, "sites": 6}}], "film": {"cells": 6, "atoms_in_a_cell": {"N": 20, "O": 50, "Si": 40}, "atoms_of_all_its_cells_by_number_of_bonds_in_r2scan": {"N": {"2": 3, "3": 117}, "O": {"2": 298, "3": 2}, "Si": {"3": 1, "4": 239}}, "density_in_r2scan_rvv10_g_per_cm3": 2.5, "static_dielectric_constant_in_r2scan": 4.69, "electronic_dielectric_constant_in_r2scan": 2.55, "gap_in_hse06_ev": 5.45, "gap_in_r2scan_ev": 4.48, "cells_found_to_trap_one_hole_stably_with_nothing_added_in_hse06": "6 of 6", "level_of_that_hole_above_valence_edge_in_hse06_ev": {"mean": 0.21, "standard_deviation": 0.18, "sites": 6}, "cells_found_to_trap_one_electron_stably_with_nothing_added_in_hse06": "6 of 6", "level_of_that_electron_above_valence_edge_in_hse06_ev": {"mean": 4.62, "standard_deviation": 0.86, "sites": 6}}, "notes_on_the_results": {"warnings": ["HSE06 often shares a hole between two O in silica, as at five of our six sites of Al there, where spin resonance finds it on one."]}, "run_times": ["a batch of r²SCAN relaxations in our DFT code, 80 runs (110 atoms): 12 to 721 s each on 16 vCPUs (AMD EPYC, Intel Xeon).", "a batch of r²SCAN single points in our DFT code, 6 runs (110 atoms): 8 to 16 s each on 16 vCPUs (AMD EPYC).", "a batch of HSE06 relaxations in our DFT code, 32 runs (110 atoms): 61 to 482 s each on 16 vCPUs (AMD EPYC).", "a batch of HSE06 single points in our DFT code, 12 runs (110 atoms): 26 to 634 s each on 16 vCPUs (AMD EPYC)."]}